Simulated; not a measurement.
{"material": "amorphous In₈₇Zn₁₃ oxide", "family": "amorphous oxide semiconductors", "design": {"base": "In", "second": "Zn", "second_percent": 13, "third": null, "third_percent": 0, "fourth": null, "fourth_percent": 0}, "nominal_atomic_percent": {"In": 35.73, "O": 58.93, "Zn": 5.34}, "method": "One cell of this glass, which learned potentials quenched from the melt and DFT then relaxed. One cell's values scatter about the glass's. Springs kept the hot anions from pairing. So fast a quench leaves more disorder than a real glass has, and the composition may really crystallise or unmix. VASP then calculated the cells in r²SCAN+rVV10 at one k-point, without spin. A cell counts as relaxed if no force is over 0.15 eV/Å. A learned potential proposes how the ions follow a strain or a field, and directions in which it slides are pinned. That can leave one cell's modulus a fifth too high. The moduli are Voigt's averages, an upper bound. Neighbours are counted within 1.32 times the cation's usual distance to its three nearest anions, and their means are over the cations. The mean bond length averages each kind of bond's median. The formation energy is from the elements' crystals and molecules, whose runs had their own cutoff and k-meshes, with no correction. The electrons' responses are plain r²SCAN's. ε∞ is from our DFT code, by perturbation theory on a 3×3×3 mesh, with the cells as VASP had relaxed them. The ions' part of κ is VASP's, with Born charges from a finite field at one k-point. The spectrum is VASP's, of independent electrons on a 3×3×3 mesh, with the empty bands raised by HSE06's shift. Tauc's line is fitted where α is 30,000 to 200,000 per cm, and no gap is given where it ends well below the cells' lowest transitions. The index is at 633 nm, from our DFT code's ε∞, with that spectrum's dispersion.", "check_against_measurements": {"summary": "Against measurements on dense films and bulk glasses of oxides and oxynitrides, this method's mean error, and its root-mean-square error in a change, were: density 1% low and 5% (45 cases); Young's modulus 18% low and 21% (29 cases); index 1% high and 3% (34 cases); dielectric constant κ 3% low and 37% (76 cases); Tauc gap 13% low and 23% (31 cases, and 1 with no value). Over amorphous materials of all sorts, they were 1% high and 2% for 50 bond lengths, and 1% high and 13% for 53 coordination numbers. No formation energy or thermal conductivity was compared. Those cases had ε∞ from VASP's finite field at one k-point, so the index and κ with our DFT code's ε∞ haven't been compared with measurements.", "properties": {"density": {"bar": "met", "least_change_taken_as_resolved": "12%"}, "Young's modulus": {"bar": "missed, with an error in a change of 21% (23% among films), against a bar of 11% and 64% for predicting no change", "least_change_taken_as_resolved": "26%"}, "refractive index": {"bar": "missed, with an error in a change of 4.1% among films, against a bar of 3.5% and 19% for predicting no change", "least_change_taken_as_resolved": "7%"}, "dielectric constant κ": {"bar": "missed, with an error in a change of 37% (45% among films), against a bar of 15% and 90% for predicting no change", "least_change_taken_as_resolved": "57%"}, "mean bond length": {"bar": "missed, with an error in a change of 2.7% among films, against a bar of 2% and 22% for predicting no change", "least_change_taken_as_resolved": "4%"}, "mean coordination number": {"bar": "missed, with an error in a change of 13% (15% among films), against a bar of 10% and 69% for predicting no change", "least_change_taken_as_resolved": "17%"}}}, "atoms_in_the_cell": {"In": 36, "O": 59, "Zn": 5}, "density_g_per_cm3": 6.834, "youngs_modulus_gpa": 111.88, "mean_coordination": 5.439, "mean_bond_length_angstrom": 2.144, "formation_energy_ev_per_atom": -1.752, "static_dielectric_constant": 16.834, "refractive_index": 2.232, "bulk_modulus_gpa": 119.172, "shear_modulus_gpa": 41.636, "electronic_dielectric_constant": 4.602, "hse06_gap_between_levels_at_gamma_ev": 2.026, "failures": [], "structure_from_the_learned_potential": {"cubic_cell_side_angstrom": 10.984, "positions_angstrom": {"In": [[0.873, 1.909, 1.983], [2.181, 8.815, 1.849], [4.412, 6.514, 1.419], [10.668, 9.14, 7.693], [3.454, 2.281, 4.715], [9.65, 8.682, 1.071], [9.655, 0.747, 10.321], [6.814, 0.215, 8.591], [8.885, 0.528, 5.903], [1.397, 10.883, 4.84], [0.951, 3.788, 10.292], [1.63, 10.374, 10.129], [8.248, 0.28, 2.126], [3.771, 8.898, 4.551], [4.793, 0.096, 1.001], [1.891, 5.871, 4.079], [7.346, 8.117, 7.122], [5.199, 6.026, 8.546], [2.171, 6.841, 9.895], [0.147, 2.98, 5.184], [6.392, 3.18, 10.639], [3.837, 3.54, 1.76], [10.27, 5.965, 6.652], [6.94, 3.019, 3.328], [9.196, 3.397, 1.013], [10.409, 8.303, 4.405], [5.922, 8.509, 10.243], [5.727, 2.918, 6.933], [6.64, 8.451, 3.044], [5.661, 0.29, 4.218], [8.103, 5.522, 4.531], [4.086, 10.777, 7.412], [4.988, 5.656, 4.987], [8.914, 2.934, 8.163], [3.389, 2.24, 9.665], [9.027, 6.189, 9.683]], "O": [[7.772, 1.043, 4.128], [0.061, 1.346, 3.869], [10.261, 1.916, 6.847], [1.648, 1.473, 0.084], [1.852, 3.168, 8.439], [5.964, 6.554, 6.66], [0.332, 5.799, 10.081], [1.553, 8.573, 8.823], [7.401, 2.208, 1.427], [5.878, 9.265, 4.865], [3.439, 10.97, 3.798], [5.556, 4.685, 1.135], [5.019, 2.249, 3.233], [4.343, 7.074, 10.272], [6.457, 7.54, 1.121], [8.271, 10.069, 7.375], [7.82, 1.736, 9.656], [10.159, 2.779, 9.911], [2.15, 6.837, 1.057], [6.577, 4.075, 5.12], [9.61, 4.399, 5.344], [5.676, 4.034, 8.781], [4.681, 2.047, 0.365], [7.997, 4.602, 10.761], [3.259, 9.886, 0.405], [3.269, 6.967, 5.268], [4.152, 8.27, 2.594], [3.707, 5.303, 3.137], [2.565, 0.501, 8.631], [9.436, 7.573, 8.135], [5.037, 1.474, 8.475], [1.843, 1.666, 5.922], [2.296, 2.957, 3.097], [6.007, 10.491, 10.438], [8.796, 7.272, 5.469], [6.451, 6.47, 3.642], [8.575, 10.197, 0.246], [2.953, 4.083, 10.862], [7.015, 7.132, 9.143], [1.216, 4.74, 5.734], [9.916, 1.354, 1.357], [4.871, 1.165, 5.908], [7.515, 1.806, 7.007], [0.517, 9.462, 0.724], [0.158, 6.597, 3.238], [2.769, 9.617, 6.271], [10.511, 10.106, 5.718], [4.037, 3.938, 6.021], [1.325, 9.11, 3.723], [0.183, 3.965, 1.381], [3.046, 6.147, 8.052], [5.634, 9.436, 7.985], [8.27, 4.534, 2.647], [0.522, 7.581, 6.241], [8.835, 9.148, 2.99], [10.883, 10.912, 8.869], [9.151, 4.922, 8.035], [6.25, 10.484, 2.339], [9.34, 6.717, 0.769]], "Zn": [[2.524, 4.471, 7.172], [0.223, 5.981, 1.324], [2.366, 7.734, 6.98], [7.354, 5.78, 1.338], [1.011, 1.45, 7.776]]}}, "structure_relaxed_by_dft": {"cubic_cell_side_angstrom": 10.95, "positions_angstrom": {"In": [[0.866, 1.891, 1.984], [2.182, 8.792, 1.845], [4.42, 6.489, 1.422], [10.659, 9.105, 7.666], [3.433, 2.284, 4.698], [9.622, 8.65, 1.063], [9.615, 0.734, 10.28], [6.793, 0.21, 8.572], [8.856, 0.525, 5.879], [1.386, 10.838, 4.824], [0.949, 3.78, 10.263], [1.632, 10.348, 10.099], [8.225, 0.274, 2.115], [3.763, 8.869, 4.54], [4.766, 0.113, 1.031], [1.882, 5.852, 4.067], [7.326, 8.089, 7.096], [5.187, 6.017, 8.529], [2.17, 6.808, 9.881], [0.152, 2.964, 5.161], [6.368, 3.17, 10.6], [3.803, 3.536, 1.745], [10.255, 5.931, 6.628], [6.9, 3.024, 3.284], [9.168, 3.379, 0.992], [10.369, 8.273, 4.396], [5.903, 8.503, 10.222], [5.715, 2.914, 6.9], [6.624, 8.423, 3.038], [5.657, 0.291, 4.213], [8.087, 5.498, 4.505], [4.069, 10.741, 7.389], [4.975, 5.636, 4.973], [8.883, 2.929, 8.131], [3.391, 2.247, 9.618], [9.002, 6.181, 9.647]], "O": [[7.749, 1.052, 4.111], [0.04, 1.319, 3.853], [10.227, 1.908, 6.823], [1.669, 1.478, 0.095], [1.842, 3.159, 8.411], [5.946, 6.531, 6.64], [0.324, 5.779, 10.009], [1.558, 8.546, 8.812], [7.371, 2.185, 1.408], [5.869, 9.234, 4.873], [3.421, 10.928, 3.748], [5.555, 4.656, 1.15], [4.985, 2.236, 3.208], [4.329, 7.057, 10.259], [6.457, 7.525, 1.115], [8.231, 10.041, 7.348], [7.794, 1.737, 9.628], [10.137, 2.762, 9.867], [2.124, 6.812, 1.079], [6.555, 4.052, 5.096], [9.576, 4.363, 5.322], [5.637, 4.018, 8.754], [4.65, 2.052, 0.364], [7.977, 4.587, 10.704], [3.258, 9.85, 0.4], [3.265, 6.946, 5.251], [4.159, 8.246, 2.585], [3.697, 5.28, 3.129], [2.56, 0.507, 8.605], [9.407, 7.565, 8.116], [5.031, 1.474, 8.447], [1.833, 1.657, 5.899], [2.256, 2.976, 3.103], [5.98, 10.488, 10.424], [8.765, 7.248, 5.453], [6.431, 6.447, 3.626], [8.533, 10.145, 0.226], [2.952, 4.118, 10.813], [6.995, 7.114, 9.122], [1.206, 4.727, 5.724], [9.891, 1.334, 1.345], [4.843, 1.158, 5.887], [7.488, 1.797, 6.977], [0.513, 9.46, 0.737], [0.128, 6.557, 3.255], [2.741, 9.597, 6.246], [10.478, 10.071, 5.703], [4.02, 3.927, 6.0], [1.314, 9.063, 3.709], [0.187, 3.945, 1.377], [3.046, 6.133, 8.036], [5.595, 9.386, 7.978], [8.267, 4.517, 2.627], [0.532, 7.551, 6.224], [8.808, 9.121, 2.984], [10.852, 10.87, 8.839], [9.106, 4.914, 7.996], [6.238, 10.443, 2.341], [9.318, 6.685, 0.772]], "Zn": [[2.516, 4.466, 7.158], [0.22, 5.954, 1.339], [2.373, 7.711, 6.966], [7.353, 5.77, 1.322], [0.995, 1.444, 7.756]]}}, "run_times": ["melt and quench on the learned potential PET-MAD-S 1.6, 6 runs (100 to 102 atoms): 2,535 to 4,192 s each on 16 vCPUs (AMD EPYC, Intel Xeon).", "r²SCAN response to a field in our DFT code, 4 runs (100 to 102 atoms): 33 to 39 s each on one H100."]}